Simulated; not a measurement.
{"formula": "BaMg4Si3", "space_group": "P4/mmm", "property": "Seebeck coefficient against doping and temperature", "of": {"carriers": "holes"}, "method": {"name": "Boltzmann equation at a constant relaxation time, on HSE06's bands with spin–orbit coupling, as our own script fitted them to its levels and r²SCAN's", "program": "The DFT code and BoltzTraP2 26.3.1", "known_error": "In our tests on five undoped semimetals at 300 K, it had the wrong sign in two, and missed the measured coefficients by 8 to 79 μV/K, while it gave another, Fe₂VAl, a false gap of about 1 eV. In later tests with the DFT code on ScAs and WSi₂, whose bands overlap by over 1 eV, it had the right signs, and missed their small coefficients by up to 7 μV/K. Our only test on a doped crystal whose bands overlap by over 0.1 eV in r²SCAN was Cu₃SbSe₄, which is really a semiconductor, and there it missed measured coefficients by up to 370 μV/K. Our checks add no k-points between the lines that a note describes, so a value can occasionally be off by several times what they show, above all where many bands cross near an edge, as in a supercell."}, "notes": ["Each mass is that of one parabolic band with as many holes and the same conductivity or Seebeck coefficient. Those are of the holes alone, and count the undoped crystal's own among them.", "The values without an axis are for grains of all orientations side by side.", "While one sign of carrier conducts, the coefficient depends on how the relaxation time changes with energy, and not on its length. The second set of values has scattering in proportion to the density of states, which in doped crystals missed measurements by more, nearly always falling short, and sometimes had the wrong sign. Among undoped semimetals it had the measured sign in CoSi, NbP, NbAs, TaAs and ScAs, but on r²SCAN's bands not in Fe₂VAl.", "Doping only moves the Fermi level in the static crystal's bands, which is crude at 10²¹ per cm³. Phonon drag and polarons are left out, and whether the crystal can be so doped or so heated isn't calculated."], "caution": "Some of these results are doubtful; see the notes after them.", "values": {"net_doping_per_cm3": [1e+18, 1e+19, 1e+20, 1e+21], "seebeck_coefficient_microvolt_per_K": {"300 K": [30, 31, 39, 50], "600 K": [43, 45, 59, 81], "900 K": [44, 46, 61, 96]}, "seebeck_coefficient_with_scattering_by_density_of_states_microvolt_per_K": {"300 K": [-27, -25, -7, -12], "600 K": [-57, -56, -48, 6], "900 K": [-58, -58, -56, 1]}, "seebeck_coefficient_by_axis_microvolt_per_K": {"a": {"300 K": [21, 22, 31, 51], "600 K": [32, 34, 49, 81], "900 K": [34, 36, 51, 94]}, "c": {"300 K": [78, 77, 70, 45], "600 K": [102, 102, 106, 82], "900 K": [99, 100, 112, 105]}}, "conductivity_over_relaxation_time_1e18_per_ohm_m_s": {"300 K": [27, 27, 31, 74], "600 K": [31, 32, 34, 73], "900 K": [37, 37, 39, 73]}, "conductivity_over_relaxation_time_by_axis_1e18_per_ohm_m_s": {"a": {"300 K": [34, 34, 37, 88], "600 K": [39, 40, 42, 87], "900 K": [47, 47, 49, 87]}, "c": {"300 K": [13, 14, 18, 47], "600 K": [15, 15, 18, 46], "900 K": [17, 18, 20, 45]}}, "undoped_seebeck_coefficient_microvolt_per_K": {"300 K": 30, "600 K": 43, "900 K": 44}, "undoped_seebeck_coefficient_with_scattering_by_density_of_states_microvolt_per_K": {"300 K": -27, "600 K": -57, "900 K": -58}, "undoped_seebeck_coefficient_by_axis_microvolt_per_K": {"a": {"300 K": 21, "600 K": 32, "900 K": 34}, "c": {"300 K": 78, "600 K": 102, "900 K": 99}}, "undoped_conductivity_over_relaxation_time_1e18_per_ohm_m_s": {"300 K": 27, "600 K": 31, "900 K": 37}, "undoped_conductivity_over_relaxation_time_by_axis_1e18_per_ohm_m_s": {"a": {"300 K": 34, "600 K": 39, "900 K": 47}, "c": {"300 K": 13, "600 K": 15, "900 K": 17}}, "undoped_carriers_of_each_sign_per_cm3": {"300 K": 1.4e+20, "600 K": 1.7e+20, "900 K": 2.3e+20}, "fermi_level_below_the_valence_band_top_eV": {"300 K": [0.07, 0.07, 0.09, 0.24], "600 K": [0.05, 0.05, 0.07, 0.22], "900 K": [0.02, 0.02, 0.05, 0.2]}, "conductivity_mass_in_electron_masses": {"300 K": [0.31, 0.31, 0.32, 0.41], "600 K": [0.35, 0.35, 0.36, 0.43], "900 K": [0.4, 0.4, 0.4, 0.46]}, "seebeck_mass_in_electron_masses": {"300 K": [1.2, 1.2, 1.2, 1.9], "600 K": [1.4, 1.4, 1.4, 1.8], "900 K": [1.5, 1.5, 1.6, 1.7]}, "highest_power_factor_over_relaxation_time_1e10_W_per_m_K2_s": {"300 K": 19, "600 K": 48, "900 K": 68}, "doping_at_that_power_factor_per_cm3": {"300 K": 1e+21, "600 K": 1e+21, "900 K": 1e+21}, "seebeck_coefficient_at_that_power_factor_microvolt_per_K": {"300 K": 50, "600 K": 81, "900 K": 96}, "overlap_of_these_bands_eV": 0.33}, "structure": {"cell": {"a": 4.608, "c": 8.595}, "sites": [["Ba", "1a", 0, 0, 0], ["Mg", "4i", 0, 0.5, 0.3175], ["Si", "1b", 0, 0, 0.5], ["Si", "2h", 0.5, 0.5, 0.1425]], "relaxed_in": "r²SCAN", "starting_structure": "a measured one from the Crystallography Open Database"}, "ground_state": {"method": "r²SCAN", "program": "dft", "energy_above_hull_meV_per_atom": 0, "magnetic_order": "none"}, "notes_on_the_results": {"notes": ["The bands are r²SCAN's, corrected by a fit to HSE06's own levels at 54 k-points. Near the edges the fit misses a point that is left out of it by about 12 meV, on average.", "The bands have an overlap of 0.33 eV, against an overlap of 0.38 eV in r²SCAN with spin–orbit coupling. A narrow gap or an overlap can change much with the method, and these results with it.", "Within 0.3 eV of their top, the valence bands have maxima at a point near k = (0.21, 0, 0.5) (4 valleys), at Z (one valley, 0.04 eV lower), at X (2 valleys, 0.11 eV lower) and at a point near k = (0.2, 0.19, 0) (4 valleys, 0.24 eV lower). Here k is in the reciprocal axes of the conventional cell. Valleys with a barrier of under 15 meV between them count as one. Where two bands cross, the interpolation can make the crossing look like a valley.", "The sums count the calculated bands' states within 1.2 eV of the band edges, with BoltzTraP2's limit on the Fermi function's argument (fd._FD_XMAX) set to 60. For the second set, our script finds the mean squared velocity at each energy in bins of 0.005 meV, on up to eight randomly shifted k-meshes.", "BoltzTraP2 interpolated the bands from 1,718 k-points that symmetry leaves distinct, and misses further points near the edges by about 2 meV. The crystal's lattice planes lie up to 8.6 Å apart, so each k-point near a band edge was put on a line of 12 across the zone, at right angles to those planes. As a check, the sums were repeated with lines of half as many, and with a Fourier series that is smoother from one line to the next, and on a coarser mesh of the interpolated bands, each time with other random shifts. That changes the given tables of Seebeck coefficients and conductivities by 4% or less, with a coefficient's size taken as at least 86 μV/K and at most 500.", "If the real crystal has a gap, even HSE06 may leave it too narrow or closed, since the structure was relaxed without one, which can move the bonds that set it.", "The undoped crystal's own electrons and holes change the coefficient by 10 μV/K or more up to 10²⁰ per cm³ at 300 K, up to 10²¹ at 600 K and up to 10²¹ at 900 K, and the second set's often at heavier doping and lower temperature too. Those values hang on the overlap, and on giving electrons and holes the same relaxation time.", "The undoped values hang on the overlap, and the coefficient above all on the assumption that electrons and holes have the same relaxation time. At 300, 600 and 900 K the two sets disagree even in its sign, so the bands alone don't settle it.", "The highest power factor is sought among the dopings of 10¹⁷ to 10²¹ per cm³ that give the coefficient the carriers' own sign, and leave the Fermi level within 0.5 eV of the overlap. At 300, 600 and 900 K it is still rising at one of those limits. At 300, 600 and 900 K its coefficient is under 100 μV/K in size, so the carriers' own conduction of heat would leave a poor thermoelectric."]}, "run_times": {"this_property": ["r²SCAN+SOC single point with band energies, 15 runs (8 atoms, 294 k-points): from 9 s (bands at 17 k-points) to 43 s (bands at 180 k-points) on 16 vCPUs, summing to 5.9 min.", "Gaussian-process model of a hybrid's correction to the bands, 4 runs: 1 to 2 s each on 4 vCPUs, summing to 7 s.", "HSE06+SOC single point with band energies, 3 runs (8 atoms, 75 k-points, light settings): from 4.9 min (bands at 12 k-points) to 7.2 min (bands at 18 k-points) on 16 vCPUs (AMD EPYC), summing to 17 min.", "BoltzTraP2, band interpolation and Boltzmann transport, 4 runs (8 atoms, 8 bands): from 27 s to 62 s (both of those: 1,718 irreducible k-points) on 4 vCPUs (AMD EPYC), summing to 3.0 min.", "BoltzTraP2, band interpolation and search for valleys (8 atoms, 8 bands, 641 irreducible k-points): 16 s on 4 vCPUs (AMD EPYC).", "Together these used 6.4 vCPU-hours."]}}